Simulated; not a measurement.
{"series": "Core levels of the products of the adsorption of light diatomic gases on bare Ru(0001)", "what_changes": "the molecule", "about": "These values are gathered from the members' own records, and the series may have further members that aren't given here. A pair of members is compared in the methods that have both. The methods disagree on it if two put it in opposite orders, each by more than any stated margin, and it's otherwise too close to tell if one is within that margin. Signs are counted likewise. A percentage is null where the mean size is within the margin. Agreement between methods doesn't show that they're right.", "quantities": [{"quantity": "shift from the substrate's own line, of a surface atom that the species has changed, in eV", "methods_and_checks": ["Plane-wave PAW DFT in VASP 6.6.1, as the difference of total energies with and without a core hole, corrected on a surface for the hole's periodic images. Each functional takes the same structure, which r²SCAN+rVV10 in our DFT code relaxed, mostly from a learned potential's proposal. Each element's binding energies are tied to one measured line, so the functionals' agreement on their size shows little, and it's their changes between members that test them. The runs have a frozen core, and on our test molecules r²SCAN's 2p shifts of Al, Si, P and S were on average 6 to 7% larger than all-electron PySCF's, by up to 0.6 eV, and some metals' were off by as large a share or more. A small shift whose initial- and final-state parts nearly cancel can be off by a larger one. A member with unlike atoms of an element gives the sort that its note names. Unless the quantity names an element, that atom can be of another element from one member to the next, as the one that binds comes first. Outside metals each face has its own zero, its vacuum level, so a change of binding energy between faces includes that of their potentials, and spectra wouldn't show it as it stands. Members can differ in their site and coverage, and their own records have the known errors."], "members": [{"member": "H2", "note": "3d5/2 of surface Ru bonded to 2 H and 9 Ru", "r²SCAN": -0.27, "RPBE": -0.26, "PBEsol": -0.26}, {"member": "O2", "note": "3d5/2 of surface Ru bonded to 9 Ru, and to O of the species", "r²SCAN": -0.03, "RPBE": -0.04, "PBEsol": -0.03}], "agreement": {"margin": 0.1, "all methods": {"on_each_member's_sign": {"agree": 1, "disagree": 0, "too_close_to_tell": 1}, "on_each_pair's_order": {"agree": 1, "disagree": 0}}, "RPBE against r²SCAN": {"on_each_member's_sign": {"agree": 1, "disagree": 0, "too_close_to_tell": 1}, "on_each_pair's_order": {"agree": 1, "disagree": 0}, "mean_difference": 0.0, "mean_absolute_difference_as_percent_of_the_mean_size": 6.7, "mean_absolute_difference_in_changes_between_members_as_percent_of_their_mean_size": 8.3}, "PBEsol against r²SCAN": {"on_each_member's_sign": {"agree": 1, "disagree": 0, "too_close_to_tell": 1}, "on_each_pair's_order": {"agree": 1, "disagree": 0}, "mean_difference": 0.005, "mean_absolute_difference_as_percent_of_the_mean_size": 3.3, "mean_absolute_difference_in_changes_between_members_as_percent_of_their_mean_size": 4.2}}}]}